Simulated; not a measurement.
{"subject": "Diffusion of one Cr adatom at an A step (with a square microfacet) of Ni(111)", "series": ["Adatoms at an A step (with a square microfacet) of Ni(111), in which the adatom changes", "Cr adatoms at an A step (with a square microfacet) of metals' close-packed faces, in which the substrate's metal changes"], "substrate": "The cell has Ni₈₀ and one adatom, in 10.05 × 10.36 Å at 90°, and is 24.1 Å high. It was cut from the fcc crystal (a = 3.554 Å in RPBE), with close-packed rows along x, and its lowest 40 atoms are held. The slab is the vicinal (3 2 2) face, whose straight steps have no kinks and lie only four or five rows apart. In RPBE the slab's moments of over 0.3 μB are all parallel. The clean slab was relaxed in each semilocal method, also from one random shake, which found nothing lower by over 0.02 eV. No other reconstruction was tried, whatever the real face does.", "method": {"RPBE": "Plane-wave PAW in the DFT code, with a cutoff of 420 eV (the middle of a smooth one), 3 × 3 k-points centred on Γ, Gaussian smearing of 0.15 eV extrapolated to zero, and a dipole correction. Spin is collinear, with a free moment. Each site and saddle is converged to 0.03 eV/Å on DFT's own forces, and each saddle's DFT curvature along its path is negative or nearly zero, unless a doubt says otherwise. Forces had an SCF tolerance of 1e-6 eV an atom, which is looser than the default. Each energy had the default, and the program's search for lower electronic states. In a magnetic slab that search keeps the order of the slab's moments.", "r²SCAN+rVV10": "Converged in the same way at its own lattice constant (-2.5%), with a cutoff of 510 eV. Its points began at RPBE's, and it had no search of its own for other sites or paths.", "search": "The learned potential PET-OMat-S v1.0.0, corrected to this case's 41 RPBE points, proposed the structures. From 18 unlike places it found 6 sites and traced 6 paths between sites, and 3 exchanges with one surface atom, of which DFT followed the lowest if it came within about 0.6 eV of the hops. Every energy here is DFT's, but which sites a saddle joins, and the stability of each point in other directions, rest on that corrected potential.", "left_out": "The energies have no zero-point or thermal part, and no spin–orbit coupling. The cell is neutral, and the surface has no defects but those named."}, "known_errors": ["Against 5 measured barriers along steps, r²SCAN+rVV10's median error is 35% (0.27 eV), and against 10 measured Ehrlich–Schwoebel barriers it is 0.15 eV (120% of their mean size), with 0.68 eV the worst. PBEsol's are 39% and 136%, and RPBE's 30% and 98%. Always guessing the median measured value would err by 18% and 0.05 eV (44%), so both miss our marks. It was noticed afterwards that one measured descent probably counts from a trap at the step's brink. Counted so, r²SCAN+rVV10's median error falls to 0.10 eV (85%), which still misses. Real steps have kinks, at which descent can be easier. On flat faces, mostly of metals, r²SCAN+rVV10's barriers have a median error of 26% against 87 measurements, which misses our mark of 20%.", "Against 26 measured adsorption energies of metal atoms, nearly all on metals, r²SCAN+rVV10's median error is 26% (0.53 eV; always guessing the measured median gives 15%), and it binds too strongly in 21. That misses our mark of 10%.", "A harder search from other starts, begun on another potential, was made for 7 random cases of this sort (1 slower one had not ended, and may do worse). It changed none of 27 barriers by over 0.03 eV, and 1 more had a value in only one of the searches. Rearranged structures are only met by chance, and it met one over 0.1 eV below the usual search's lowest in none of those cases.", "In 4 random cases at steps, one more layer with a finer k-mesh and more vacuum changed barriers by a mean of 0.02 eV (4% of their mean size) and at most 0.05 eV, and adsorption energies by a mean of 0.01 eV (1% or less of their mean size) and at most 0.01 eV. It changed one case's Ehrlich–Schwoebel barriers by more, from +0.09 to -0.06 eV by a hop, and from -0.07 to -0.16 by exchange. Wider terraces weren't tried. "], "meanings": "An adsorption energy is from the clean slab and the free atom, and is negative where the atom binds. The terrace's hop runs along the step, between the first and second rows behind the edge's own. A barrier for descending counts from the lowest site at the brink, or from the terrace's if the brink has none. An Ehrlich–Schwoebel barrier is the descent's saddle less that of the terrace's hop. In an exchange the adatom takes the place of an atom of the edge, and pushes it out to the step's foot. Exchange on the terrace and along the foot isn't covered, though on some (100) faces it is the terrace's easier move.", "energies_eV": {"barrier for hopping on the terrace": {"RPBE": 0.036, "r²SCAN+rVV10": 0.049}, "barrier for hopping along the step's foot": {"RPBE": 0.237, "r²SCAN+rVV10": 0.24}, "barrier for descending by a hop": {"RPBE": 0.509, "r²SCAN+rVV10": 0.54}, "Ehrlich–Schwoebel barrier, by a hop": {"RPBE": 0.49, "r²SCAN+rVV10": 0.566}, "barrier for descending by exchange": {"RPBE": 0.536, "r²SCAN+rVV10": 0.74}, "Ehrlich–Schwoebel barrier, by exchange": {"RPBE": 0.517, "r²SCAN+rVV10": 0.766}, "energy at the step's foot, from the terrace": {"RPBE": -0.708, "r²SCAN+rVV10": -0.755}, "adsorption energy at the step's foot": {"RPBE": -3.036, "r²SCAN+rVV10": -3.476}}, "rates_per_second": {"about": "At 25, 100, 250 and 400 °C, for crossing one copy of that saddle from the site that its barrier counts from, by transition-state theory with no tunnelling or recrossing. Every method takes RPBE's prefactors, which treat the adatom alone, on a held slab, as a quantum harmonic oscillator. The prefactors haven't been checked against measurements, and an error of 0.1 eV in a barrier changes a rate 49-fold at 25 °C and 5.6-fold at 400 °C.", "hopping on the terrace": {"prefactor": "1.5e12, 1.5e12, 1.5e12, 1.5e12 (from vibrations of 2.0, 2.1 and 5.2 THz at the site, and 2.8 and 5.2 THz across the saddle)", "RPBE": "3.7e11, 4.9e11, 6.8e11, 8.1e11", "r²SCAN+rVV10": "2.2e11, 3.3e11, 5.1e11, 6.5e11"}, "hopping along the step's foot": {"prefactor": "3.3e12, 3.3e12, 3.3e12, 3.3e12 (from vibrations of 2.9, 4.0 and 4.8 THz at the site, and 3.4 and 5.2 THz across the saddle)", "RPBE": "3.3e8, 2.1e9, 1.7e10, 5.5e10", "r²SCAN+rVV10": "2.9e8, 1.9e9, 1.6e10, 5.2e10"}, "descending by a hop": {"prefactor": "1.7e12, 1.7e12, 1.7e12, 1.7e12 (from vibrations of 1.6, 2.4 and 5.2 THz at the site, and 2.6 and 4.6 THz across the saddle)", "RPBE": "4.2e3, 2.2e5, 2.1e7, 2.6e8", "r²SCAN+rVV10": "1.3e3, 8.6e4, 1.1e7, 1.5e8"}, "descending by exchange": {"prefactor": "1.5e12, 1.5e12, 1.5e12, 1.5e12 (assumed to be that for hopping on the terrace, so these rates may be tenfold off or more)", "RPBE": "1.3e3, 8.7e4, 1.0e7, 1.5e8", "r²SCAN+rVV10": "4.7e-1, 1.5e2, 1.1e5, 4.3e6"}}, "sites_and_saddles_in_RPBE": {"terrace site": {"nearest_neighbours_A": "2 Ni at 2.47, 1 Ni at 2.48", "distance_beyond_the_edge's_row_A": -3.56, "height_over_the_edge's_row_A": 2.04, "most_displaced_atom_of_the_slab": "Ni, by 0.03 Å", "adatom's_Bader_charge_e": 0.57, "adatom's_Hirshfeld_moment_muB_along_the_top_layer's": -4.26, "change_in_the_work_function_eV": -0.7, "atoms_around_the_adatom_A": "Cr 0.00 0.00 0.00; Ni -1.28 0.30 -2.10; Ni 1.27 0.30 -2.10; Ni 0.00 -1.84 -1.67; Ni 0.00 2.41 -2.48; Ni 2.50 -1.81 -1.64; Ni -2.51 -1.81 -1.64"}, "saddle on the terrace": {"energy_over_the_terrace_site_eV": 0.036, "nearest_neighbours_A": "2 Ni at 2.41, 1 Ni at 2.86", "distance_beyond_the_edge's_row_A": -3.16, "height_over_the_edge's_row_A": 2.04, "most_displaced_atom_of_the_slab": "Ni, by 0.07 Å", "adatom's_Bader_charge_e": 0.56, "adatom's_Hirshfeld_moment_muB_along_the_top_layer's": -4.28, "change_in_the_work_function_eV": -0.69, "adatom's_rough_share_of_the_motion_along_the_path": 0.98, "atoms_around_the_adatom_A": "Cr 0.00 0.00 0.00; Ni 0.62 0.71 -2.21; Ni -0.68 -1.47 -1.78; Ni 1.83 -1.40 -1.69; Ni -1.88 0.68 -2.10; Ni 0.60 -3.50 -1.36; Ni 3.12 0.69 -2.15; Ni -0.65 2.81 -2.57; Ni -3.17 -1.43 -1.73; Ni 0.61 -1.15 -3.89"}, "site at the brink": {"energy_over_the_terrace_site_eV": 0.017, "nearest_neighbours_A": "2 Ni at 2.45, 1 Ni at 2.55", "distance_beyond_the_edge's_row_A": -1.57, "height_over_the_edge's_row_A": 2.03, "most_displaced_atom_of_the_slab": "Ni, by 0.04 Å", "adatom's_Bader_charge_e": 0.54, "adatom's_Hirshfeld_moment_muB_along_the_top_layer's": -4.28, "change_in_the_work_function_eV": -0.71, "atoms_around_the_adatom_A": "Cr 0.00 0.00 0.00; Ni 1.29 0.14 -2.08; Ni -1.29 0.14 -2.08; Ni 0.00 -1.93 -1.67; Ni 0.00 2.23 -2.43; Ni 2.50 -1.93 -1.66; Ni -2.50 -1.93 -1.66; Ni 2.52 2.24 -2.46; Ni -2.52 2.24 -2.46"}, "saddle of the descent by a hop": {"energy_over_the_terrace_site_eV": 0.525, "nearest_neighbours_A": "2 Ni at 2.42", "distance_beyond_the_edge's_row_A": 1.01, "height_over_the_edge's_row_A": 1.79, "most_displaced_atom_of_the_slab": "Ni, by 0.03 Å", "adatom's_Bader_charge_e": 0.46, "adatom's_Hirshfeld_moment_muB_along_the_top_layer's": -4.54, "change_in_the_work_function_eV": -0.73, "adatom's_rough_share_of_the_motion_along_the_path": 0.98, "atoms_around_the_adatom_A": "Cr 0.00 0.00 0.00; Ni -1.28 0.64 -1.96; Ni 1.28 0.64 -1.96; Ni 0.00 2.70 -2.30; Ni -1.25 -1.29 -3.50; Ni 1.26 -1.29 -3.51; Ni 0.00 0.83 -4.04"}, "saddle of the descent by exchange": {"energy_over_the_terrace_site_eV": 0.553, "nearest_neighbours_A": "1 Ni at 2.33, 1 Ni at 2.40, 1 Ni at 2.48, 1 Ni at 2.71", "distance_beyond_the_edge's_row_A": -0.61, "height_over_the_edge's_row_A": 1.42, "most_displaced_atom_of_the_slab": "Ni, by 1.18 Å, with its neighbours 1 Ni at 2.23, 1 Ni at 2.33, 1 Cr at 2.33, 1 Ni at 2.53 Å", "adatom's_Bader_charge_e": 0.55, "adatom's_Hirshfeld_moment_muB_along_the_top_layer's": -3.84, "change_in_the_work_function_eV": -0.37, "adatom's_rough_share_of_the_motion_along_the_path": 0.31, "atoms_around_the_adatom_A": "Cr 0.00 0.00 0.00; Ni -0.68 -1.91 -1.15; Ni 1.15 1.28 -1.68; Ni -1.40 1.24 -1.63; Ni 2.27 -0.84 -1.21; Ni -2.73 -0.80 -1.19; Ni 1.10 -0.69 -3.29; Ni -1.36 -0.69 -3.25; Ni -0.13 3.33 -2.05; Ni -0.13 1.47 -3.77; Ni 3.62 1.21 -1.63"}, "site at the step's foot": {"energy_over_the_terrace_site_eV": -0.708, "nearest_neighbours_A": "2 Ni at 2.49, 1 Ni at 2.52, 2 Ni at 2.58", "distance_beyond_the_edge's_row_A": 2.28, "height_over_the_edge's_row_A": 0.08, "most_displaced_atom_of_the_slab": "Ni, by 0.04 Å", "adatom's_Bader_charge_e": 0.62, "adatom's_Hirshfeld_moment_muB_along_the_top_layer's": -3.88, "change_in_the_work_function_eV": -0.3, "atoms_around_the_adatom_A": "Cr 0.00 0.00 0.00; Ni -1.29 0.28 -2.11; Ni 1.29 0.28 -2.11; Ni 0.00 -1.85 -1.72; Ni -1.25 2.20 -0.50; Ni 1.25 2.20 -0.50; Ni -2.51 -1.83 -1.71; Ni 0.00 2.42 -2.59; Ni 2.51 -1.83 -1.71"}, "saddle along the step's foot": {"energy_over_the_terrace_site_eV": -0.471, "nearest_neighbours_A": "1 Ni at 2.37, 1 Ni at 2.55, 2 Ni at 2.64", "distance_beyond_the_edge's_row_A": 2.59, "height_over_the_edge's_row_A": 0.07, "most_displaced_atom_of_the_slab": "Ni, by 0.15 Å", "adatom's_Bader_charge_e": 0.61, "adatom's_Hirshfeld_moment_muB_along_the_top_layer's": -4.07, "change_in_the_work_function_eV": -0.34, "adatom's_rough_share_of_the_motion_along_the_path": 0.96, "atoms_around_the_adatom_A": "Cr 0.00 0.00 0.00; Ni 0.00 0.61 -2.29; Ni 0.00 2.48 -0.58; Ni 1.25 -1.53 -1.75; Ni -1.25 -1.53 -1.75; Ni 2.51 0.58 -2.12; Ni -2.51 0.59 -2.12; Ni 2.49 2.50 -0.56; Ni -2.50 2.50 -0.56; Ni 0.00 -3.66 -1.35; Ni 1.27 2.74 -2.65; Ni -1.27 2.74 -2.65; Ni 0.00 -1.22 -3.94"}}, "clean_surface": {"work_function_eV": {"RPBE": 4.68, "r²SCAN+rVV10": 4.78}, "largest_Hirshfeld_moment_of_an_atom_muB": {"RPBE": 0.77, "r²SCAN+rVV10": 0.92}}, "free_atom": {"moment_muB": {"RPBE": 6.0, "r²SCAN+rVV10": 6.0}}, "run_times": ["r²SCAN+rVV10 relaxation of a bulk metal in the DFT code (1 atoms): 9 s on 8 vCPUs (AMD EPYC).", "r²SCAN+rVV10 relaxation of a clean slab (80 atoms): 1,512 s on 16 vCPUs (Intel Xeon 6975P-C).", "RPBE relaxation of a bulk metal in the DFT code (1 atoms): 8 s on 8 vCPUs (AMD EPYC).", "RPBE relaxation of a clean slab, 2 runs (80 atoms): 69 to 337 s each on 16 vCPUs (AMD EPYC).", "search for sites and paths on the learned potential PET-OMat-S v1.0.0 (81 atoms): 183 s on 8 vCPUs (Intel Xeon).", "RPBE single points that steer the search in the DFT code, 6 runs (81 atoms): 22 to 29 s each on one H100.", "search for sites and paths on the learned potential PET-OMat-S v1.0.0, corrected to the DFT points so far, 4 runs (81 atoms): 152 to 210 s each on 8 vCPUs (AMD EPYC).", "RPBE points that settle a minimum, and its search for lower states, in the DFT code, 4 runs (81 atoms): 34 to 39 s each on one H100.", "RPBE points that settle a saddle, and its search for lower states, in the DFT code, 4 runs (81 atoms): 38 to 85 s each on one H100.", "RPBE single point of a clean slab, with the search for lower states, in the DFT code (80 atoms): 314 s on 16 vCPUs (AMD EPYC).", "RPBE states of a free atom in the DFT code (1 atoms): 10 s on 8 vCPUs (AMD EPYC).", "RPBE single points for the adatom's vibrations in the DFT code, 6 runs (81 atoms): 29 to 37 s each on one H100.", "r²SCAN+rVV10 single point of a clean slab, with the search for lower states, in the DFT code (80 atoms): 855 s on 16 vCPUs (Intel Xeon).", "r²SCAN+rVV10 states of a free atom in the DFT code (1 atoms): 31 s on 8 vCPUs (AMD EPYC).", "r²SCAN+rVV10 points that settle a minimum, and its search for lower states, in the DFT code, 3 runs (81 atoms): 66 to 77 s each on one H100.", "r²SCAN+rVV10 points that settle a saddle, and its search for lower states, in the DFT code, 4 runs (81 atoms): 66 to 78 s each on one H100."]}